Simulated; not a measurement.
{"formula": "CaMoO4", "space_group": "C2/m", "property": "core-level shift in X-ray photoemission", "of": {"line": "Mo 3d", "reference": "molybdenum, in space group 229"}, "method": {"name": "r²SCAN without spin–orbit coupling, with a core electron taken out of one atom in a supercell of 48 atoms, and the valence electrons relaxed (ΔSCF). Our own script subtracts the reference crystal's result", "program": "VASP 6.6.1, with our DFT code and pydefect 0.10.1 for a charged supercell's images", "known_error": "In our tests on 16 lines of oxides with a gap, 11 shifts were 0.4 to 1.5 eV above the measured ones, by 1.1 on average, and the others, which were Ti's and those of the narrow-gap Bi₂O₂Se, were up to 0.8 below them."}, "notes": ["The hole leaves the supercell charged. The screening part includes a correction of +0.75 eV for its periodic images, with the electrons' permittivity of 2.9 to 3.0 that our DFT code gives in r²SCAN.", "Counted from the valence band's top, as the known error's measurements of such crystals are too, a shift tells as much of that top as of the atom's charge. Counted from the Fermi level, as most spectra are, the line would lie higher by up to that top's real distance from the conduction band. The top is r²SCAN's, whose error differs between kinds of state, so a small shift between two crystals with unlike tops may be the functional's.", "The sites of Mo are numbered as the structure lists them, and a value without a site is the mean over its atoms.", "A positive shift is a higher binding energy than the reference's. The initial-state part is from the level's depth in the ground state, and the screening part is positive where the hole is screened less well than in the reference. Satellites, vibrations and surfaces are left out.", "The level's depth is from the crystal's own cell, and the screening part from two runs of the supercell with the same settings, with the hole and without. There the hole's atom is a species of its own, and the others may have softer PAW files.", "The reference was calculated at its measured structure.", "The remaining notes are on the crystal's structure and ground state.", "In a wide-gap oxide of Ti, V, Nb, Ta, Mo or W, the gap in r²SCAN is typically 0 to 15% below the measured edge of absorption, by our tests."], "caution": "The crystal's structure or ground state is in some doubt; see the notes after the results.", "structure": {"cell": {"a": 10.997, "b": 10.059, "c": 7.465, "beta": 103.58}, "sites": [["Ca", "4g", 0, 0.1879, 0], ["Ca", "4i", 0.2117, 0, 0.3663], ["Mo", "4h", 0, 0.25, 0.5], ["Mo", "4i", 0.2684, 0, 0.9029], ["O", "4i", 0.1453, 0, 0.0316], ["O", "4i", 0.202, 0, 0.6658], ["O", "8j", 0.0445, 0.1551, 0.3218], ["O", "8j", 0.1272, 0.3491, 0.6037], ["O", "8j", 0.1418, 0.3566, 0.0397]], "relaxed_in": "r²SCAN", "starting_structure": "a guess, made by putting other elements into another crystal's structure, and relaxing or resizing it with learned potentials"}, "values": {"binding_energy_from_the_valence_band_top_eV": 229.68, "binding_energy_shift_eV": 1.78, "initial_state_part_eV": -0.64, "screening_part_eV": 2.42, "binding_energy_from_the_valence_band_top_by_site_eV": {"Mo1": 229.65, "Mo2": 229.71}, "binding_energy_shift_by_site_eV": {"Mo1": 1.75, "Mo2": 1.81}, "initial_state_part_by_site_eV": {"Mo1": -0.66, "Mo2": -0.61}, "screening_part_by_site_eV": {"Mo1": 2.41, "Mo2": 2.42}, "counted_from": "the valence band's top", "reference_counted_from": "the Fermi level"}, "ground_state": {"method": "r²SCAN", "program": "our DFT code", "energy_above_hull_meV_per_atom": 70, "magnetic_order": "none"}, "notes_on_the_results": {"notes": ["The remaining notes are on the crystal's structure and ground state.", "The crystal lies 70 meV per atom above another structure of this formula, a measured one (COD 1570754) in space group I4_1/a."]}, "run_times": {"this_property": ["Our DFT code, r²SCAN DFPT permittivity and Born charges with their ground state (24 atoms, 24 k-points, further k-points of its own for the field's response): 18 s on 16 vCPUs (AMD EPYC).", "pydefect, image-charge correction: 2 s on 4 vCPUs (Intel Xeon).", "Its runs, timed or not, include those on its reference."]}}